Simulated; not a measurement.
{"formula": "BaZnCo2F8", "space_group": "P-1", "property": "altermagnetism and spin splitting", "method": {"name": "r²SCAN+U (U = 2.3 eV on Co)", "program": "dft", "known_error": "Its classing of a given order agreed with a second analysis for all 137 antiferromagnets in our tests, so it is as sure as the calculated order and structure."}, "notes": ["The remaining notes are on the crystal's structure and ground state.", "In our tests on five chlorides and bromides, the gap in r²SCAN with a U was up to 1.5 eV too narrow. We have tested no fluoride, whose gap may be several eV too narrow.", "r²SCAN+U can choose the wrong magnetic order, or give one to a crystal that really has none."], "values": {"is_altermagnet": false, "largest_spin_moment_within_a_sphere_μB": 2.58}, "structure": {"cell": {"a": 4.456, "b": 4.973, "c": 7.77, "alpha": 94.18, "beta": 92.9, "gamma": 93.1}, "sites": [["Ba", "1a", 0, 0, 0], ["Zn", "1b", 0, 0, 0.5], ["Co", "2i", 0.48, 0.5321, 0.6933], ["F", "2i", 0.1342, 0.2361, 0.3175], ["F", "2i", 0.1784, 0.2363, 0.7163], ["F", "2i", 0.3435, 0.7302, 0.4861], ["F", "2i", 0.4532, 0.7283, 0.9169]], "relaxed_in": "r²SCAN+U (U = 2.3 eV on Co)", "starting_structure": "a calculated one from the Alexandria database"}, "ground_state": {"method": "r²SCAN+U", "program": "dft", "energy_above_hull_meV_per_atom": 105, "magnetic_order": "antiferromagnetic"}, "notes_on_the_results": {"notes": ["In the calculated order, spins are parallel out to 3.01 Å, and opposed in all of the Co–Co pairs at 4.46 Å and in all at 4.80 Å. The real crystal's pattern can be another.", "It isn't an altermagnet, since a translation takes one spin's atoms to the other's, which makes the two spins' bands the same at every k-point. None of the orders that were searched is one."]}}